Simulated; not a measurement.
{"formula": "Ti5Sn3Se", "space_group": "P6_3/mcm", "property": "relaxed structure and formation energy", "method": {"name": "r²SCAN", "program": "dft", "known_error": "On alloys and other crystals with few anions or none in our tests, it missed measured formation enthalpies by 0.05 eV per atom and volumes by 1.5% on average. Its competing phases and elements may have used any of our builds. Put on one zero, their energies agreed within 0.13 meV per atom in nine of ten, but about one magnetic run in fifty ended in another state."}, "notes": ["A learned potential took the relaxation's first steps, and DFT finished it. No distortion of lower symmetry was looked for, except any that an order of spins or orbitals brings, so the crystal may be unstable against one.", "The values with spin–orbit coupling rest on a further run, with no atom moved. All the others leave it out.", "The hull is built from a list of measured and predicted phases of these elements, in the same method. Most of those were relaxed by a learned potential and then loosely by DFT, which in a few left the potential's cell as it was.", "In our tests the cohesive energies of 22 transition metals missed by 0.4 eV per atom on average, and a compound carries its elements' errors in proportion.", "The states at the Fermi level are averaged over about 0.1 eV.", "A label such as Ti1 counts that element's sites, in the structure's order.", "Our list of phases has no other structure of this formula, so none was compared."], "structure": {"cell": {"a": 8.168, "c": 5.727}, "sites": [["Ti", "4d", "1/3", "2/3", 0], ["Ti", "6g", 0.2602, 0, 0.25], ["Sn", "6g", 0.6011, 0, 0.25], ["Se", "2b", 0, 0, 0]], "relaxed_in": "r²SCAN", "before_relaxation": {"source": "a guess, made by putting other elements into another crystal's structure, and relaxing or resizing it with learned potentials", "space_group": "P6_3/mcm", "cell": {"a": 8.153, "c": 5.804}, "sites": [["Ti", "4d", "1/3", "2/3", 0], ["Ti", "6g", 0.2588, 0, 0.25], ["Sn", "6g", 0.6006, 0, 0.25], ["Se", "2b", 0, 0, 0]]}}, "values": {"formation_energy_eV_per_atom": -0.588, "energy_above_hull_meV_per_atom": 3, "cohesive_energy_eV_per_atom": 4.56, "band_gap_eV": 0.0, "states_at_fermi_level_per_eV_per_atom": 0.55, "unenhanced_sommerfeld_coefficient_mJ_per_K2_per_mol_of_atoms": 1.31, "density_g_per_cm3": 6.77, "volume_Å3_per_atom": 18.39, "magnetic_order": "none", "formation_energy_with_spin_orbit_eV_per_atom": -0.589, "band_gap_with_spin_orbit_eV": 0.0, "states_at_fermi_level_with_spin_orbit_per_eV_per_atom": 0.55, "dimensions_of_bonding": 3, "is_polar": false, "nearest_neighbours_Å": {"Ti–Se": 2.56, "Ti–Sn": 2.78, "Ti–Ti": 2.86}, "neighbours": {"Ti1": "8 Ti (2 at 2.86 and 6 at 3.38 Å) and 6 Sn at 2.88 Å", "Ti2": "2 Se at 2.56 Å, 5 Sn (1 at 2.78, 2 at 2.87 and 2 at 3.08 Å) and 4 Ti at 3.38 Å", "Sn": "9 Ti at 2.78 to 3.08 Å and 2 Sn at 3.31 Å", "Se": "6 Ti at 2.56 Å and 2 Se at 2.86 Å"}, "lowest_mixture_of_other_formulas": [{"formula": "Ti6Sn5", "space_group": "P6_3/mmc", "share_of_atoms": 0.655, "formation_energy_eV_per_atom": -0.397, "structure_is_from": "the Materials Project"}, {"formula": "Ti5Se4", "space_group": "I4/m", "share_of_atoms": 0.25, "formation_energy_eV_per_atom": -1.177, "structure_is_from": "the Materials Project"}, {"formula": "Ti5Sn3", "space_group": "P6_3/mcm", "share_of_atoms": 0.095, "formation_energy_eV_per_atom": -0.388, "structure_is_from": "the Materials Project"}], "energy_above_that_mixture_meV_per_atom": 3}, "notes_on_the_results": {"notes": ["The formation energy is relative to ω-Ti (lower in r²SCAN than its usual form), grey Sn and trigonal Se.", "The relaxed crystal is itself among the listed phases, one built by analogy with a form of Zr₅Sn₃Se.", "No lower state came from starting with parallel or opposed spins."]}, "run_times": {"relaxation_and_ground_state": ["The learned potential PET-MAD, first guess at the structure, which DFT may not use (18 atoms): 13 s on 4 vCPUs (Intel Xeon).", "r²SCAN single point, 8 runs (18 atoms): from 14 s (150 k-points, light settings) to 45 s (150 k-points, spin-polarised, light settings) on 4 vCPUs (AMD EPYC), summing to 3.6 min.", "r²SCAN single point, 4 runs (spin-polarised, light settings): from 21 s (18 atoms, 150 k-points) to 1.9 min (36 atoms, 108 k-points) on 16 vCPUs, summing to 3.1 min.", "r²SCAN relaxation (18 atoms, 175 k-points, 5 steps): 11 s on 16 vCPUs (AMD EPYC).", "r²SCAN single point with band energies (18 atoms, 175 k-points, bands at 78 k-points): 19 s on 16 vCPUs (Intel Xeon).", "r²SCAN single point with density of states (18 atoms, 80 k-points, 640-point k-mesh for the density of states): 12 s on 16 vCPUs (AMD EPYC).", "r²SCAN+SOC single point with density of states (18 atoms, 80 k-points, 640-point k-mesh for the density of states): 46 s on 16 vCPUs (Intel Xeon).", "Together these used 89 vCPU-minutes."]}}